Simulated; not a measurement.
{"formula": "CdSnAs2", "space_group": "I-42d", "property": "the elastic constants, and the bulk, shear and Young's moduli", "method": {"name": "small strains, starting from the crystal as relaxed in r²SCAN", "program": "VASP 6.6.1", "run_in": "r²SCAN", "as_run": ["VASP strained the relaxed crystal, in r²SCAN."], "in_general": "The cell is strained slightly along each independent direction, its atoms are relaxed, and the elastic constants are read from the stresses, in the ground state's own method and magnetic order. The moduli are Hill's means for a dense polycrystal at 0 K. They say how a perfect crystal gives at first, and nothing of when it yields or breaks. Our DFT code, VASP or ABINIT gives the forces and stresses, and our own scripts fit the constants to them. Outside our DFT code they also relax the atoms, and they correct VASP's stress for its cutoff."}, "notes": ["VASP strained the relaxed crystal, in r²SCAN."], "structure": {"cell": {"a": 6.147, "c": 12.026}, "sites": [["Cd", "4a", 0, 0, 0], ["Sn", "4b", 0, 0, 0.5], ["As", "8d", 0.254, 0.25, 0.125]], "relaxed_in": "r²SCAN", "starting_structure": "a calculated one from the Materials Project"}, "values": {"bulk_modulus_in_GPa": 55, "shear_modulus_in_GPa": 26, "Young's_modulus_in_GPa": 67}, "notes_on_the_results": {"notes": ["Elastic constants in GPa (atoms relaxed under strains of about 1%, x along a and y in the plane of a and b): C₁₁ = 77.8, C₁₂ = 43.5, C₁₃ = 44.3, C₃₃ = 75.5, C₄₄ = 35.2, C₆₆ = 34.1.", "A polycrystal, by Hill's mean: bulk modulus 55.1 GPa, shear modulus 25.8 GPa, Young's modulus 66.9 GPa, Poisson's ratio 0.30."]}, "run_times": {"this_calculation": ["The learned potential PET-OMat, finite-difference Hessian to precondition DFT's relaxation, 4 runs (8 atoms): 7 to 8 s each on 4 vCPUs (AMD EPYC), summing to 30 s.", "VASP, r²SCAN relaxation in a fixed cell for the elastic constants, 4 runs (8 atoms, 11×11×11 k-mesh): from 9.1 min (2 steps) to 46 min (4 steps) on 32 vCPUs, summing to 93 min.", "Together these used 50 vCPU-hours."]}}